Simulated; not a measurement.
{"formula": "Cs2RbNiBr6", "space_group": "P-3m1", "property": "band gap", "method": {"name": "HSE06, without phonons or spin–orbit coupling", "program": "dft", "known_error": "In our tests HSE06 and r²SCAN disagreed on which magnets are half-metals, as on Co₂MnSi and Co₂FeSi, and we have no test of one spin's gap against measurement."}, "notes": ["HSE06 exaggerates a metal's splitting of the spins, and can make a half-metal of one that really has no such gap, or no moments.", "The calculation keeps the crystal's symmetry, so it could miss a gap that needs orbitals or charges to order, or atoms to pair.", "The remaining notes are on the crystal's structure and ground state.", "r²SCAN+U+rVV10 can choose the wrong magnetic order, or give one to a crystal that really has none."], "caution": "The crystal's structure or ground state is in some doubt; see the notes after the results.", "values": {"band_gap_eV": 0.0, "gap_of_one_spin_eV": 3.38, "sizes_of_the_largest_moments_within_atomic_spheres_μB": {"Ni": 1.46}}, "structure": {"cell": {"a": 7.406, "c": 8.216}, "sites": [["Cs", "2d", "1/3", "2/3", 0.3324], ["Rb", "1a", 0, 0, 0], ["Ni", "1b", 0, 0, 0.5], ["Br", "6i", 0.1611, 0.8389, 0.6798]], "relaxed_in": "r²SCAN+U+rVV10 (U = 2.4 eV on Ni)", "starting_structure": "a calculated one from the Alexandria database"}, "ground_state": {"method": "r²SCAN+U+rVV10", "program": "dft", "energy_above_hull_meV_per_atom": 115, "band_gap_eV": 0.0, "magnetic_order": "ferromagnetic", "kind_of_order_is_decided_in_this_method": false}, "notes_on_the_results": {"notes": ["The valence and conduction bands overlap, by at least 0.48 eV.", "It is a half-metal in HSE06: the minority spin has a gap of 3.38 eV, with the Fermi level about 0.5 eV above the gap's lower edge.", "In r²SCAN+U+rVV10 it is a half-metal too.", "The remaining notes are on the crystal's structure and ground state.", "The magnetic order is undecided, since the lowest states are too close to rank with confidence.", "The crystal comes out as a metal with its U, which suits insulators: a U favours moments, and an order of charges or orbitals that would open a gap can be missed."]}, "run_times": {"this_property": ["HSE06 single point with band energies (10 atoms, 4×4×4 k-mesh, bands at 4 k-points, spin-polarised): 1.8 min on 16 vCPUs (Intel Xeon).", "HSE06 single point with band energies (10 atoms, 4×4×4 k-mesh, bands at 4 k-points, spin-polarised): 54 s on 32 vCPUs (Intel Xeon).", "PBEsol+U single point, 2 runs (10 atoms, 9 k-points, spin-polarised): 9 to 12 s each on 4 vCPUs (Intel Xeon).", "PBEsol+U search for the lowest filling of the orbitals (10 atoms, 9 k-points, spin-polarised, light settings): 11 s on 4 vCPUs (Intel Xeon).", "Together these used 60 vCPU-minutes."]}}